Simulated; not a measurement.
{"formula": "NiTiVS4", "space_group": "Imma", "property": "relaxed structure and formation energy", "method": {"name": "r²SCAN", "program": "dft", "known_error": "On magnetic metals in our tests, it missed measured formation enthalpies by 0.08 eV per atom and volumes by 2% on average. Its competing phases and elements may have used any of our builds. Put on one zero, their energies agreed within 0.13 meV per atom in nine of ten, but about one magnetic run in fifty ended in another state."}, "notes": ["A learned potential took the relaxation's first steps, and DFT finished it. No distortion of lower symmetry was looked for, except any that an order of spins or orbitals brings, so the crystal may be unstable against one.", "The hull is built from a list of measured and predicted phases of these elements, in the same method. Most of those were relaxed by a learned potential and then loosely by DFT, which in a few left the potential's cell as it was.", "In our tests the cohesive energies of 22 transition metals missed by 0.4 eV per atom on average, and a compound carries its elements' errors in proportion.", "The states at the Fermi level are averaged over about 0.1 eV.", "A label such as S1 counts that element's sites, in the structure's order.", "Our list of phases has no other structure of this formula, so none was compared.", "Without a U, r²SCAN can turn an insulating sulfide or selenide with moments into a metal, as r²SCAN did GaV₄S₈ in our tests, though most such metals had no gap in HSE06 either.", "r²SCAN can give a metal moments that are too large, or that the real one lacks, and can choose the wrong order."], "structure": {"cell": {"a": 6.95, "b": 7.103, "c": 9.694}, "sites": [["Ni", "4e", 0, 0.25, 0.632], ["Ti", "4a", 0, 0, 0], ["V", "4c", 0.25, 0.25, 0.25], ["S", "8h", 0, 0.0139, 0.2516], ["S", "8i", 0.2411, 0.25, -0.0006]], "relaxed_in": "r²SCAN", "before_relaxation": {"source": "a calculated one from the Alexandria database", "space_group": "Imma", "cell": {"a": 6.879, "b": 6.994, "c": 9.802}, "sites": [["Ni", "4e", 0, 0.25, 0.628], ["Ti", "4a", 0, 0, 0], ["V", "4c", 0.25, 0.25, 0.25], ["S", "8h", 0, 0.009, 0.2497], ["S", "8i", 0.2467, 0.25, 0.0043]]}}, "values": {"formation_energy_eV_per_atom": -1.181, "energy_above_hull_meV_per_atom": 11, "cohesive_energy_eV_per_atom": 4.87, "band_gap_eV": 0.0, "states_at_fermi_level_per_eV_per_atom": 0.33, "unenhanced_sommerfeld_coefficient_mJ_per_K2_per_mol_of_atoms": 0.79, "density_g_per_cm3": 3.97, "volume_Å3_per_atom": 17.09, "magnetic_order": "ferrimagnetic", "kind_of_order_is_decided_in_this_method": true, "net_moment_μB_per_formula_unit": 1.0, "dimensions_of_bonding": 3, "is_polar": false, "nearest_neighbours_Å": {"Ni–S": 2.19, "V–S": 2.41, "Ti–S": 2.44}, "neighbours": {"Ni": "4 S (2 at 2.19 and 2 at 2.20 Å) [NiS₄ tetrahedron, angles 107 to 118°]", "Ti": "6 S at 2.44 Å [TiS₆ octahedron, angles 87 to 93°]", "V": "6 S (4 at 2.41 and 2 at 2.43 Å) [VS₆ octahedron]", "S1": "1 Ni at 2.19 Å, 2 V at 2.41 Å and 1 Ti at 2.44 Å", "S2": "1 Ni at 2.20 Å, 1 V at 2.43 Å and 2 Ti at 2.44 Å"}, "shortest_distances_of_other_pairs_Å": {"Ti–V": 3.47, "V–V": 3.47, "Ti–Ti": 3.55, "Ni–Ti": 3.98}, "lowest_mixture_of_other_formulas": [{"formula": "NiTi3S6", "space_group": "R-3", "share_of_atoms": 0.476, "formation_energy_eV_per_atom": -1.395, "structure_is_from": "the Materials Project"}, {"formula": "V3S4", "space_group": "C2/m", "share_of_atoms": 0.333, "formation_energy_eV_per_atom": -1.304, "structure_is_from": "the Materials Project"}, {"formula": "NiS", "space_group": "P6_3/mmc", "share_of_atoms": 0.191, "formation_energy_eV_per_atom": -0.486}], "energy_above_that_mixture_meV_per_atom": 11}, "notes_on_the_results": {"notes": ["Through its 4 S, Ni shares corners with 6 Ti and 6 V. Through its 6 S, Ti shares edges with 2 Ti and 4 V, and corners with 6 Ni. Through its 6 S, V shares edges with 4 Ti and 2 V, and corners with 6 Ni.", "The formation energy is relative to ferromagnetic fcc Ni, ω-Ti (lower in r²SCAN than its usual form), bcc V and orthorhombic S₈."]}, "run_times": {"relaxation_and_ground_state": ["The learned potential PET-OMat, first guess at the structure, which DFT may not use (14 atoms): 9 s on 4 vCPUs (Intel Xeon).", "r²SCAN single point (14 atoms, 48 k-points, spin-polarised): 45 s on 4 vCPUs (AMD EPYC).", "r²SCAN relaxation, 2 runs (14 atoms, spin-polarised, 7 steps): 23 s (192 k-points) and 38 s (180 k-points) on 16 vCPUs (AMD EPYC).", "r²SCAN single point, 5 runs (14 atoms, light settings): from 10 s (5×5×5 k-mesh) to 39 s (5×5×5 k-mesh, spin-polarised) on 4 vCPUs (AMD EPYC), summing to 1.8 min.", "r²SCAN single point, 14 runs (spin-polarised): from 8 s (14 atoms, 192 k-points, light settings) to 60 s (28 atoms, 96 k-points, light settings) on 16 vCPUs (AMD EPYC), summing to 5.5 min.", "r²SCAN single point with band energies, 2 runs (14 atoms, 7×7×7 k-mesh, spin-polarised): 16 s (bands at 4 k-points) and 36 s (bands at 176 k-points) on 16 vCPUs (AMD EPYC).", "Together these used 2.2 vCPU-hours."]}}